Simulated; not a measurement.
{"formula": "K2CeMgS4", "space_group": "P2/m", "property": "spin–orbit splittings at the band edges", "method": {"name": "r²SCAN with spin–orbit coupling", "program": "our DFT code", "known_error": "In our tests on 11 semiconductors with no atom heavier than tellurium, r²SCAN's split-off energies were typically 5% under the measured ones (in Carrier and Wei, arXiv:cond-mat/0403409), while its gaps are usually too narrow, and its spin splittings have had only one test against measurement (Sakano et al., arXiv:1205.3005)."}, "notes": ["The bands, and so the gap, were made self-consistent with spin–orbit coupling, with no atom moved.", "The crystal has an inversion, which with time reversal keeps every level twofold, so no band's spins are split.", "Coordinates of k are in the reciprocal axes of the conventional cell.", "The remaining notes are on the crystal's structure and ground state.", "r²SCAN leaves the 4f electron of trivalent Ce at the Fermi level, which can make an insulator a metal. A partly filled 4f shell has several states in r²SCAN, and a calculation can end in one that is up to 0.1 eV per atom above the lowest.", "The gap in r²SCAN+rVV10 is typically 20 to 30% too narrow, by our tests."], "caution": "The crystal's structure or ground state is in some doubt; see the notes after the results.", "values": {"r²SCAN_gap_without_the_coupling_eV": 1.35, "r²SCAN_gap_with_the_coupling_eV": 1.21, "valence_top_at": "near k = (0, 0.08, 0)", "conduction_bottom_at": "zone-boundary point k = (0.5, 0.5, 0)", "valence_spin_splitting_meV": 0, "valence_spin_splitting_coefficient_α_eV_Å": 0, "conduction_spin_splitting_meV": 0, "conduction_spin_splitting_coefficient_α_eV_Å": 0}, "structure": {"cell": {"a": 6.745, "b": 4.045, "c": 7.61, "beta": 107.85}, "sites": [["K", "1a", 0, 0, 0], ["K", "1e", 0.5, 0.5, 0], ["Ce", "1f", 0, 0.5, 0.5], ["Mg", "1g", 0.5, 0, 0.5], ["S", "2m", 0.2396, 0, 0.7036], ["S", "2n", 0.2703, 0.5, 0.3043]], "relaxed_in": "r²SCAN+rVV10", "starting_structure": "a calculated one from the Alexandria database"}, "ground_state": {"method": "r²SCAN+rVV10", "program": "our DFT code", "energy_above_hull_meV_per_atom": 32, "magnetic_order": "none"}, "repeats": [{"of": "a study of the band edges with spin–orbit coupling", "report": ["VASP calculated the crystal again in r²SCAN with spin–orbit coupling, self-consistently and with no atom moved. VASP's levels were taken at the k-points of our DFT code's edges. The bands without the coupling are our DFT code's.", "Band gap with the coupling: 1.20 eV, indirect, from a point near k = (0, 0.08, 0) to the zone-boundary point k = (0.5, 0.5, 0). At the valence edge's k-point the direct gap is only 70 meV wider. Here k is in the reciprocal axes of the conventional cell.", "Without the coupling, neither edge is a threefold level that lies clear of the other bands, so no split-off energy is given.", "The crystal has an inversion, which with time reversal keeps every level twofold, so no band's spins are split."]}], "notes_on_the_results": {"notes": ["Without the coupling, neither edge is a threefold level that lies clear of the other bands, so no split-off energy is given.", "The remaining notes are on the crystal's structure and ground state.", "Its Ce comes out tetravalent, with no moment, which is doubtful in a compound without N, O, F or Cl: in our tests Ce was trivalent in all 30 such compounds that had a gap and a measured structure, though most of their formulas ask for that. So the real crystal, if it exists, may have moments on Ce, and then a narrower gap or none, whatever the method's usual error."]}, "run_times": {"this_property": ["Our DFT code, r²SCAN single point, 2 runs (8 atoms): 7 s (50 k-points) and 8 s (200 k-points) on 4 vCPUs.", "Our DFT code, r²SCAN single point with band energies, 2 runs (8 atoms, 50 k-points): 8 s (bands at 116 k-points) and 10 s (bands at 35 k-points) on 4 vCPUs.", "Our DFT code, r²SCAN+SOC single point with band energies (8 atoms, 50 k-points, with a search for the band edges over many further k-points): 6 s on 16 vCPUs (AMD EPYC).", "Together these used 3.8 vCPU-minutes."]}}